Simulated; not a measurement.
{"formula": "Li2BaGeTeSe3", "space_group": "Cm", "property": "spin–orbit splittings at the band edges", "method": {"name": "r²SCAN with spin–orbit coupling", "program": "dft", "known_error": "In our tests on 11 semiconductors with no atom heavier than tellurium, r²SCAN's split-off energies were typically 5% under the measured ones (in Carrier and Wei, arXiv:cond-mat/0403409), while its gaps are usually too narrow, and its spin splittings have had only one test against measurement (Sakano et al., arXiv:1205.3005)."}, "notes": ["The bands, and so the gap, were made self-consistent with spin–orbit coupling, with no atom moved.", "Coordinates of k are in the reciprocal axes of the conventional cell.", "The remaining notes are on the crystal's structure and ground state.", "The gap in r²SCAN+rVV10 is typically 20 to 30% too narrow, by our tests."], "values": {"r²SCAN_gap_without_the_coupling_eV": 1.32, "r²SCAN_gap_with_the_coupling_eV": 1.3, "valence_top_at": "near k = (1, 0.04, −0.5)", "conduction_bottom_at": "zone-boundary point k = (1, 0, −0.5)", "valence_spin_splitting_meV": 12, "valence_spin_splitting_coefficient_α_eV_Å": 0.22, "conduction_spin_splitting_meV": 0, "conduction_spin_splitting_coefficient_α_eV_Å": 0.13}, "structure": {"cell": {"a": 8.482, "b": 9.884, "c": 6.609, "beta": 129.01}, "sites": [["Li", "4b", 0, 0.237, 0], ["Ba", "2a", 0.4906, 0, 0.516], ["Ge", "2a", 0.9611, 0, 0.4766], ["Te", "2a", 0.3322, 0, 0.8945], ["Se", "2a", 0.9445, 0, 0.106], ["Se", "4b", 0.3076, 0.3046, 0.4892]], "relaxed_in": "r²SCAN+rVV10", "starting_structure": "a calculated one from the Open Quantum Materials Database"}, "ground_state": {"method": "r²SCAN+rVV10", "program": "dft", "energy_above_hull_meV_per_atom": 15, "magnetic_order": "none"}, "notes_on_the_results": {"notes": ["Without the coupling, neither edge is a threefold level that lies clear of the other bands, so no split-off energy is given.", "Spins at the valence edge: the band's two branches lie 12 meV apart. The edge lies 0.026 Å⁻¹ from the zone-boundary point k = (1, 0, −0.5), where time reversal makes them meet, and 1.9 meV higher than the band there. Near that point they part by 2αk, with a linear coefficient α of 0.22 eV Å along [0 1 0], 0.08 along [1 0 −1], and next to nothing at right angles to both. The spins keep mostly to one axis, along [2 0 3]. Their component along it makes up 92% of their squared length, with each direction of k weighted by its splitting squared. Rashba's pattern makes up 48% of the spins' squared length, with the same weights.", "Spins at the conduction edge: the band's two branches lie within 1 meV of each other. Near the zone-boundary point k = (1, 0, −0.5) they part by 2αk, with a linear coefficient α of 0.13 eV Å roughly along [0 0 1], 0.11 along [0 1 0], and next to nothing at right angles to both. The spins mix Rashba's pattern with Dresselhaus's. Their component along any one axis makes up at most 61% of their squared length, with each direction of k weighted by its splitting squared. Rashba's pattern makes up 85% of the spins' squared length, with the same weights."]}, "run_times": {"this_property": ["r²SCAN single point, 2 runs (8 atoms): 17 s (48 k-points) and 41 s (168 k-points) on 4 vCPUs (Intel Xeon).", "r²SCAN single point with band energies, 2 runs (8 atoms, 48 k-points): 25 s (bands at 5 k-points) and 63 s (bands at 91 k-points) on 4 vCPUs (Intel Xeon).", "r²SCAN+SOC single point with band energies (8 atoms, 48 k-points, with a search for the band edges over many further k-points): 62 s on 16 vCPUs (Intel Xeon).", "Together these used 26 vCPU-minutes."]}}